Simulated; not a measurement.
{"material": "amorphous Si₅₃Al₄₇ oxynitride with 25% N", "nominal_atomic_percent": {"Al": 18.3, "N": 15.27, "O": 45.8, "Si": 20.63}, "how_its_cells_were_made": "The learned potential PET-MAD-S 1.6 cooled 6 melts of about 101 atoms (starting temperature 3600 to 4300 K) at 80 to 94 K/ps, with its pressure corrected to DFT's, to 45% of their starting temperature, and then to 300 K in a few ps. VASP, in r²SCAN+rVV10 without spin, then relaxed each glass's atoms and volume at 0 K. Springs kept the hot anions from pairing. So fast a quench leaves more disorder than a real glass has, and the composition may really crystallise or unmix.", "cell": "Number 3 of 6. One cell's values scatter about the glass's.", "atoms_in_the_cell": {"Al": 19, "N": 15, "O": 46, "Si": 20}, "structure": {"method": "A learned potential's quench, last relaxed in r²SCAN+rVV10 by our DFT code.", "cubic_cell_side_angstrom": 10.331, "positions_angstrom": {"Al": [[1.23, 0.18, 10.03], [4.8, 1.94, 3.63], [1.13, 0.72, 4.8], [2.07, 3.55, 6.26], [4.29, 2.74, 0.89], [5.83, 9.71, 4.36], [8.71, 6.34, 3.36], [6.8, 0.72, 1.19], [8.01, 9.26, 9.6], [5.31, 3.87, 7.78], [0.75, 3.88, 3.69], [1.79, 8.5, 2.44], [3.1, 5.28, 9.04], [4.5, 9.3, 7.96], [4.28, 6.37, 6.9], [8.85, 9.37, 4.85], [5.52, 7.08, 9.51], [6.78, 4.04, 4.67], [3.37, 7.8, 4.81]], "N": [[0.75, 1.29, 1.09], [9.25, 7.66, 4.5], [5.07, 3.63, 4.29], [6.3, 0.93, 3.03], [9.64, 3.17, 9.88], [4.92, 5.59, 8.54], [1.9, 6.69, 8.85], [3.45, 1.92, 2.29], [3.98, 2.53, 7.47], [0.06, 0.65, 8.67], [10.15, 10.33, 5.79], [4.19, 8.34, 9.44], [8.06, 2.62, 4.59], [8.3, 7.09, 1.77], [5.74, 6.65, 1.22]], "O": [[8.29, 5.05, 8.37], [0.37, 3.44, 5.49], [2.4, 4.27, 4.55], [2.95, 7.59, 6.59], [9.5, 8.68, 10.26], [0.59, 7.42, 1.83], [4.97, 1.11, 5.24], [7.16, 9.38, 5.66], [4.27, 6.18, 5.05], [3.33, 10.2, 7.08], [5.45, 3.92, 1.43], [0.66, 6.4, 6.29], [9.84, 5.98, 10.23], [8.79, 0.1, 3.49], [6.94, 7.99, 8.89], [1.02, 2.05, 3.6], [0.0, 5.53, 3.84], [2.38, 1.73, 5.66], [8.55, 4.74, 5.73], [9.1, 2.59, 7.27], [2.72, 1.04, 9.53], [3.68, 5.38, 2.69], [7.23, 5.14, 3.21], [1.74, 10.15, 3.21], [5.8, 0.18, 8.1], [3.16, 6.34, 0.44], [3.5, 7.96, 2.41], [2.94, 4.89, 7.15], [7.64, 0.71, 9.8], [6.92, 9.26, 0.9], [10.25, 3.72, 2.12], [1.7, 7.65, 4.2], [4.22, 9.2, 4.6], [7.67, 4.66, 0.55], [5.41, 8.04, 6.97], [3.26, 3.57, 9.85], [6.5, 2.82, 8.5], [1.36, 2.91, 8.02], [0.74, 8.67, 7.69], [7.7, 6.97, 6.64], [6.42, 8.35, 3.34], [6.31, 4.66, 6.46], [8.48, 9.32, 7.75], [8.33, 1.91, 1.77], [1.92, 8.99, 0.4], [5.46, 1.51, 0.19]], "Si": [[10.05, 9.89, 7.41], [1.5, 7.29, 7.36], [1.87, 1.32, 2.38], [8.9, 4.73, 9.85], [2.83, 2.39, 8.72], [0.35, 6.88, 4.76], [6.87, 7.95, 1.89], [9.69, 7.34, 0.82], [7.08, 8.41, 7.1], [10.13, 2.29, 8.49], [9.87, 2.49, 1.16], [3.91, 4.79, 4.17], [6.56, 5.06, 1.62], [9.13, 3.17, 5.77], [2.7, 7.77, 9.91], [7.72, 5.44, 6.95], [3.81, 1.21, 6.36], [4.06, 6.62, 1.77], [6.31, 1.35, 9.06], [7.93, 1.43, 3.38]]}}, "density": {"method": "The volume that VASP's r²SCAN+rVV10 gave after the learned potential's quench.", "known_error": "It was 4% from the measured density (root mean square) in 45 oxide glasses and dense films.", "g_per_cm3": 3.04}, "thermal_conductivity": {"method": "Calculated by the harmonic theory of Allen and Feldman, in r²SCAN+rVV10 without spin, by our plane-wave PAW DFT code. That relaxed the cell's atoms again at its volume, to 0.003 eV/Å, and found its force constants by perturbation theory, at 500 eV and Γ. They were interpolated to 4×4×4 wavevectors, with the long-ranged forces of the Born charges. A mode's diffusivity sums its couplings to the others by the heat flux, and we gave that sum's delta function a Gaussian's standard deviation of 1.6 meV, which is four spacings of the lower half of the modes. The modes have Bose–Einstein statistics, and the structure is frozen at every temperature. Anharmonicity, the long free paths of sound waves, any electrons' heat and a film's interfaces are left out.", "known_error": "It usually reads low, and it failed its check on films. For about 55 bulk oxide glasses at room temperature, it gave a median 0.8 of the measured value, and 0.65 to 1.1 for eight in ten. About a quarter of those were measured as diffusivities, which we multiplied by our own heat capacities. For 19 oxide and nitride films the median was 0.8 too, but that range was 0.5 to 1.6, and it predicted the changes between one laboratory's films no better than assuming none. In–Zn and In–Ga–Zn oxides read 0.45 to 0.75, and no oxide of Hf or Zr could be checked. Other temperatures are nearly unchecked, and the cold values can be much lower still, as Si₃N₄'s was at 100 K.", "cautions": ["Some of these results are doubtful; see the notes after them."], "at_300_k_w_per_m_k": 1.33, "along_x_y_and_z_at_300_k_w_per_m_k": [1.24, 1.33, 1.44], "by_temperature_w_per_m_k": {"100 K": 0.524, "150 K": 0.823, "200 K": 1.05, "250 K": 1.21, "300 K": 1.33, "400 K": 1.49, "500 K": 1.59, "600 K": 1.65}, "notes_on_the_results": {"cautions": ["In this cell, halving or doubling the Gaussian changes the value at 100 K by 12%."]}}, "dielectric_response": {"method": "Perturbation theory in r²SCAN+rVV10 by our DFT code, on a shifted 2×2×2 mesh, with the ions' part from the harmonic modes at Γ. One soft mode can dominate that part in a cell.", "known_error": "These weren't themselves checked against measurements. In 356 oxide cells both constants were a median 2% above those of a method in VASP, whose static constant erred by about 25% against measured oxides. That one was 1.6 to 1.8 times too high for five of nine films with much La or Zr, and only 0.4 to 0.6 of the four highest measured constants, those of Nb₂O₅, SrTa₂O₆, LaLuO₃ and a bismuth borate.", "electronic_dielectric_constant": 3.04, "static_dielectric_constant": 9.79, "mean_born_charges_e": {"Al": 2.84, "N": -2.16, "O": -1.88, "Si": 3.24}}, "run_times": ["r²SCAN+rVV10 relaxation, perturbation theory with a field and Allen–Feldman sums in our DFT code (100 atoms): 220 s on 16 vCPUs (AMD EPYC)."]}